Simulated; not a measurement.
{"formula": "AgAu6Al", "space_group": "P4/mmm", "property": "electric field gradients and quadrupole couplings", "method": {"name": "r²SCAN", "program": "dft", "known_error": "These runs use's own PAW data, which differ from the ground state's."}, "notes": ["The gradients are for atoms at rest. Vzz is the tensor's principal value of largest size. A coupling is the size of eQVzz/h, for the isotope's tabulated quadrupole moment Q (Stone, IAEA, INDC(NDS)-0833, 2021). A site's number counts its element's sites in the structure's order.", "Spin–orbit coupling is left out, which can move the gradients at and beside Au. In our tests it moved some heavy elements' by next to nothing, and Bi's in Bi₂Se₃ by over half."], "caution": "Some of these results are doubtful; see the notes after them.", "structure": {"cell": {"a": 5.857, "c": 3.987}, "sites": [["Ag", "1a", 0, 0, 0], ["Au", "2f", 0, 0.5, 0], ["Au", "4k", 0.2574, 0.2574, 0.5], ["Al", "1c", 0.5, 0.5, 0]], "relaxed_in": "r²SCAN", "starting_structure": "a calculated one from the Alexandria database"}, "values": {"sites": {"Ag": {"Vzz_1e21_V_per_m2": 0.82, "asymmetry": 0.0}, "Au1": {"Vzz_1e21_V_per_m2": -5.13, "asymmetry": 0.7, "Vzz_axis": "along c", "isotope": "197Au", "quadrupole_coupling_size_MHz": 67.8, "highest_NQR_line_MHz": 36.6}, "Au2": {"Vzz_1e21_V_per_m2": -8.0, "asymmetry": 0.06, "Vzz_axis": "at right angles to c", "isotope": "197Au", "quadrupole_coupling_size_MHz": 106, "highest_NQR_line_MHz": 52.9}, "Al": {"Vzz_1e21_V_per_m2": -0.02}}}, "ground_state": {"method": "r²SCAN", "program": "dft", "energy_above_hull_meV_per_atom": 32, "magnetic_order": "none"}, "notes_on_the_results": {"notes": ["By Löwdin's projections in the DFT code, Au1's d orbitals hold 9.73 electrons, and dxy + dx²−y² − (dxz + dyz)/2 − dz² is −0.01, with z along the axis of Vzz; Au2's d orbitals hold 9.73 electrons, and dxy + dx²−y² − (dxz + dyz)/2 − dz² is −0.02, with z along the axis of Vzz. These counts move charge from anions to cations, so they compare only between sites with like neighbours, and to about 0.03 electron. A positive imbalance makes Vzz more positive, but uneven p orbitals, which aren't counted, often outweigh it.", "The gradient at Au1 and Au2 is less sure than the known error says. Those of linear gold(I) were 11 to 38% too small, and those of square-planar gold(III) up to 1.9 mm/s off, most of all where the measured one is near zero.", "At Ag and Al, a coarser mesh of k-points may change the gradient by up to a quarter, or by 0.04 × 10²¹ V/m² where it is small.", "At Al the asymmetry comes out as 0.00, and 27Al's coupling and highest NQR line as 0.065 and 0.019 MHz. Only Vzz is given as a value, and it shows only that the gradient is near zero, since in a metal so small a one may be mostly the k-mesh's noise.", "The remaining notes are on the crystal's structure and ground state.", "The crystal's relaxation began in space group Amm2 with 8 atoms in the primitive cell, and ended within 0.03 Å of the higher symmetry of space group P4/mmm."]}, "run_times": {"this_property": ["r²SCAN single point with electric field gradients (8 atoms, 2,744 k-points): 98 s on 4 vCPUs (Intel Xeon).", "r²SCAN single point with electric field gradients on a coarser k-mesh as a check (8 atoms, 1,440 k-points): 1.8 min on 4 vCPUs (Intel Xeon).", "r²SCAN single point (8 atoms, 700 k-points): 39 s on 4 vCPUs (AMD EPYC).", "Together these used 16 vCPU-minutes."]}}